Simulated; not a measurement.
{"series": "Substitutes for P, and its vacancy, at the 90° Shockley partial (Ga core; double period) in GaP", "what_changes": "the defect", "about": "These values are gathered from the members' own records, and the series may have further members that aren't given here. A pair of members is compared in the methods that have both. The methods disagree on it if two put it in opposite orders, each by more than any stated margin, and it's otherwise too close to tell if one is within that margin. Signs are counted likewise. A percentage is null where the mean size is within the margin. Agreement between methods doesn't show that they're right.", "quantities": [{"quantity": "the binding energy at the best place found, with the Fermi level at mid-gap unless a note says otherwise, in eV (positive for attraction)", "methods_and_checks": ["Plane-wave PAW DFT, on periodic arrays of dislocations 1 to 4 nm apart. r²SCAN relaxed the structures, and the other methods are single points. This kind of calculation missed its small check against measurements. In Si, r²SCAN binds neutral O 44% and neutral B 90% more strongly than measured, and neutral Au 53% more weakly, though measurements average over sites. A weaker check of sites, mostly against images of nitride alloys, passed with 9 of 10: in eight cases in GaN, AlN and diamond (four from one experiment) r²SCAN puts the solute on the observed side of the core, as its size alone would, and in GaN it picks the dislocation that gathers more Al, but not the one that gathers more Mg. Binding energies in other hosts, and the charge levels, are unchecked."], "members": [{"member": "vacancy", "note": "Its charge is +1 at the core and +1 in the perfect crystal. Its record lists doubts.", "r²SCAN": 1.69, "HSE06": 1.74, "dielectric-dependent r²SCAN hybrid": 1.76}, {"member": "C", "note": "Its charge is +1 at the core and −1 in the perfect crystal. Its record lists doubts.", "HSE06": 0.08, "dielectric-dependent r²SCAN hybrid": -0.03}, {"member": "N", "r²SCAN": 0.54, "HSE06": 0.56, "dielectric-dependent r²SCAN hybrid": 0.56}, {"member": "O", "note": "Its charge is +1 at the core and +1 in the perfect crystal. Its record lists doubts.", "r²SCAN": 1.21, "HSE06": 1.24, "dielectric-dependent r²SCAN hybrid": 1.27}, {"member": "Si", "note": "Its charge is +1 at the core and −1 in the perfect crystal. Its record lists doubts.", "r²SCAN": 0.02, "dielectric-dependent r²SCAN hybrid": 0.1}, {"member": "S", "note": "Its charge is +1 at the core and +1 in the perfect crystal. Its record lists doubts."}, {"member": "Ga", "note": "Its charge is 0 at the core and −1 in the perfect crystal.", "r²SCAN": 1.41, "HSE06": 1.66, "dielectric-dependent r²SCAN hybrid": 1.48}, {"member": "Ge", "note": "Its charge is +1 at the core and −1 in the perfect crystal. Its record lists doubts."}, {"member": "As", "r²SCAN": 0.21, "HSE06": 0.22, "dielectric-dependent r²SCAN hybrid": 0.22}, {"member": "Se", "note": "Its charge is +1 at the core and +1 in the perfect crystal. Its record lists doubts."}, {"member": "In", "note": "Its charge is 0 at the core and −1 in the perfect crystal. The guest has left its site and is bonded to P, as when it changes places with a neighbour, both at the core and in the perfect crystal.", "r²SCAN": 1.79, "HSE06": 2.02, "dielectric-dependent r²SCAN hybrid": 1.87}, {"member": "Sb", "r²SCAN": 0.69, "HSE06": 0.68, "dielectric-dependent r²SCAN hybrid": 0.7}, {"member": "Te", "note": "Its charge is +1 at the core and +1 in the perfect crystal. Its record lists doubts."}, {"member": "Bi", "r²SCAN": 0.87, "HSE06": 0.86, "dielectric-dependent r²SCAN hybrid": 0.88}]}]}